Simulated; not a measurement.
{"series": "on hydroxylated hexagonal La₂O₃(0001), with 10.0 OH per nm²: M(NEtMe)₄ binds at O–H and loses NEtMe as HNEtMe", "what_changes": "the central atom M", "about": "These values are gathered from the members' own records, and the series may have further members that aren't given here. A pair of members is compared in the methods that have both. The methods disagree on it if two put it in opposite orders, each by more than any stated margin, and it's otherwise too close to tell if one is within that margin. Signs are counted likewise. A percentage is null where the mean size is within the margin. Agreement between methods doesn't show that they're right.", "quantities": [{"quantity": "the barrier from the lowest earlier minimum on the surface to the saddle, in eV", "methods_and_checks": ["Plane-wave PAW DFT on slabs in the DFT code, with no zero-point terms. A learned potential proposed the structures, r²SCAN+rVV10 converged them, and any other method is a single point on those. This sort of step missed our check against measurements. Against 4 measured apparent activation energies, of silanes with silica's OH and of water with Al–CH₃, with zero-point terms added, r²SCAN+rVV10 was off by 0.27 eV on average (31% of their mean size), and too low in 2. On the same structures the error was 0.26 eV (30%) in HSE06-D3(BJ), 0.28 eV (33%) in rev-vdW-DF2, 0.48 eV (56%) in RPBE. Of 5 differences over 0.3 eV between those cases, r²SCAN+rVV10 had the right sign in 3, and was off by 0.45 eV (55%) on average. One reference was measured in supercritical CO₂, and one is our slope through two measured rates. No barrier of a metal precursor, or on a nitride, was checked. As a rough test of energies, one molecule's ligand exchanges in r²SCAN+rVV10 released this share of a whole cycle's measured heat, which includes the film's condensation: 72% for Al₂O₃. RPBE has no dispersion term, so can put a state that dispersion binds, as it does a large adsorbed molecule, far too high. The methods' agreement is therefore also counted without it."], "members": [{"member": "Hf", "note": "Its own record lists a doubt.", "HSE06-D3(BJ)": 0.27, "rev-vdW-DF2": 0.25, "RPBE": 0.42, "ωB97M-V": 0.39}, {"member": "Zr", "note": "Its own record lists a doubt.", "r²SCAN+rVV10": 0.21, "HSE06-D3(BJ)": 0.21, "rev-vdW-DF2": 0.19, "RPBE": 0.38, "ωB97M-V": 0.34}]}, {"quantity": "the largest rise on the whole way from the reactants to the products, any desorption included, in eV", "methods_and_checks": ["Plane-wave PAW DFT on slabs in the DFT code, with no zero-point terms. A learned potential proposed the structures, r²SCAN+rVV10 converged them, and any other method is a single point on those. This sort of step missed our check against measurements. Against 4 measured apparent activation energies, of silanes with silica's OH and of water with Al–CH₃, with zero-point terms added, r²SCAN+rVV10 was off by 0.27 eV on average (31% of their mean size), and too low in 2. On the same structures the error was 0.26 eV (30%) in HSE06-D3(BJ), 0.28 eV (33%) in rev-vdW-DF2, 0.48 eV (56%) in RPBE. Of 5 differences over 0.3 eV between those cases, r²SCAN+rVV10 had the right sign in 3, and was off by 0.45 eV (55%) on average. One reference was measured in supercritical CO₂, and one is our slope through two measured rates. No barrier of a metal precursor, or on a nitride, was checked. As a rough test of energies, one molecule's ligand exchanges in r²SCAN+rVV10 released this share of a whole cycle's measured heat, which includes the film's condensation: 72% for Al₂O₃. RPBE has no dispersion term, so can put a state that dispersion binds, as it does a large adsorbed molecule, far too high. The methods' agreement is therefore also counted without it."], "members": [{"member": "Hf", "note": "Its own record lists a doubt.", "HSE06-D3(BJ)": 0.44, "rev-vdW-DF2": 0.34, "RPBE": 1.65, "ωB97M-V": 0.41}, {"member": "Zr", "note": "Its own record lists a doubt.", "r²SCAN+rVV10": 0.21, "HSE06-D3(BJ)": 0.21, "rev-vdW-DF2": 0.19, "RPBE": 1.58, "ωB97M-V": 0.34}]}, {"quantity": "the saddle's energy from the gas, in eV", "methods_and_checks": ["Plane-wave PAW DFT on slabs in the DFT code, with no zero-point terms. A learned potential proposed the structures, r²SCAN+rVV10 converged them, and any other method is a single point on those. This sort of step missed our check against measurements. Against 4 measured apparent activation energies, of silanes with silica's OH and of water with Al–CH₃, with zero-point terms added, r²SCAN+rVV10 was off by 0.27 eV on average (31% of their mean size), and too low in 2. On the same structures the error was 0.26 eV (30%) in HSE06-D3(BJ), 0.28 eV (33%) in rev-vdW-DF2, 0.48 eV (56%) in RPBE. Of 5 differences over 0.3 eV between those cases, r²SCAN+rVV10 had the right sign in 3, and was off by 0.45 eV (55%) on average. One reference was measured in supercritical CO₂, and one is our slope through two measured rates. No barrier of a metal precursor, or on a nitride, was checked. As a rough test of energies, one molecule's ligand exchanges in r²SCAN+rVV10 released this share of a whole cycle's measured heat, which includes the film's condensation: 72% for Al₂O₃. RPBE has no dispersion term, so can put a state that dispersion binds, as it does a large adsorbed molecule, far too high. The methods' agreement is therefore also counted without it."], "members": [{"member": "Hf", "note": "Its own record lists a doubt.", "r²SCAN+rVV10": -1.69, "HSE06-D3(BJ)": -1.93, "rev-vdW-DF2": -1.26, "RPBE": 1.65, "ωB97M-V": -1.68}, {"member": "Zr", "note": "Its own record lists a doubt.", "r²SCAN+rVV10": -1.77, "HSE06-D3(BJ)": -2.0, "rev-vdW-DF2": -1.34, "RPBE": 1.58, "ωB97M-V": -1.73}], "agreement": {"margin": 0.03, "all methods but RPBE": {"on_each_member's_sign": {"agree": 2, "disagree": 0}, "on_each_pair's_order": {"agree": 1, "disagree": 0}}, "all methods": {"on_each_member's_sign": {"agree": 0, "disagree": 2}, "on_each_pair's_order": {"agree": 1, "disagree": 0}}, "HSE06-D3(BJ) against r²SCAN+rVV10": {"on_each_member's_sign": {"agree": 2, "disagree": 0}, "on_each_pair's_order": {"agree": 1, "disagree": 0}, "mean_difference": -0.235, "mean_absolute_difference_as_percent_of_the_mean_size": 13.6, "mean_absolute_difference_in_changes_between_members_as_percent_of_their_mean_size": 12.5}, "rev-vdW-DF2 against r²SCAN+rVV10": {"on_each_member's_sign": {"agree": 2, "disagree": 0}, "on_each_pair's_order": {"agree": 1, "disagree": 0}, "mean_absolute_difference_as_percent_of_the_mean_size": 24.9, "mean_absolute_difference_in_changes_between_members_as_percent_of_their_mean_size": 0.0}, "ωB97M-V against r²SCAN+rVV10": {"on_each_member's_sign": {"agree": 2, "disagree": 0}, "on_each_pair's_order": {"agree": 1, "disagree": 0}, "mean_difference": 0.025, "mean_absolute_difference_as_percent_of_the_mean_size": 1.4, "mean_absolute_difference_in_changes_between_members_as_percent_of_their_mean_size": 37.5}, "RPBE against r²SCAN+rVV10": {"on_each_member's_sign": {"agree": 0, "disagree": 2}, "on_each_pair's_order": {"agree": 1, "disagree": 0}, "mean_difference": 3.34, "mean_absolute_difference_as_percent_of_the_mean_size": 193.4, "mean_absolute_difference_in_changes_between_members_as_percent_of_their_mean_size": 12.5}}}, {"quantity": "the adsorption energy, in eV"}, {"quantity": "the reaction energy, in eV", "methods_and_checks": ["Plane-wave PAW DFT on slabs in the DFT code, with no zero-point terms. A learned potential proposed the structures, r²SCAN+rVV10 converged them, and any other method is a single point on those. This sort of step missed our check against measurements. Against 4 measured apparent activation energies, of silanes with silica's OH and of water with Al–CH₃, with zero-point terms added, r²SCAN+rVV10 was off by 0.27 eV on average (31% of their mean size), and too low in 2. On the same structures the error was 0.26 eV (30%) in HSE06-D3(BJ), 0.28 eV (33%) in rev-vdW-DF2, 0.48 eV (56%) in RPBE. Of 5 differences over 0.3 eV between those cases, r²SCAN+rVV10 had the right sign in 3, and was off by 0.45 eV (55%) on average. One reference was measured in supercritical CO₂, and one is our slope through two measured rates. No barrier of a metal precursor, or on a nitride, was checked. As a rough test of energies, one molecule's ligand exchanges in r²SCAN+rVV10 released this share of a whole cycle's measured heat, which includes the film's condensation: 72% for Al₂O₃. RPBE has no dispersion term, so can put a state that dispersion binds, as it does a large adsorbed molecule, far too high. The methods' agreement is therefore also counted without it."], "members": [{"member": "Hf", "note": "Its own record lists a doubt.", "r²SCAN+rVV10": -2.53, "HSE06-D3(BJ)": -2.85, "rev-vdW-DF2": -2.24, "RPBE": -0.82, "ωB97M-V": -2.59}, {"member": "Zr", "note": "Its own record lists a doubt.", "r²SCAN+rVV10": -2.48, "HSE06-D3(BJ)": -2.83, "rev-vdW-DF2": -2.2, "RPBE": -0.78, "ωB97M-V": -2.57}], "agreement": {"margin": 0.03, "all methods but RPBE": {"on_each_member's_sign": {"agree": 2, "disagree": 0}, "on_each_pair's_order": {"agree": 0, "disagree": 0, "too_close_to_tell": 1}}, "all methods": {"on_each_member's_sign": {"agree": 2, "disagree": 0}, "on_each_pair's_order": {"agree": 0, "disagree": 0, "too_close_to_tell": 1}}, "HSE06-D3(BJ) against r²SCAN+rVV10": {"on_each_member's_sign": {"agree": 2, "disagree": 0}, "on_each_pair's_order": {"agree": 0, "disagree": 0, "too_close_to_tell": 1}, "mean_difference": -0.335, "mean_absolute_difference_as_percent_of_the_mean_size": 13.4, "mean_absolute_difference_in_changes_between_members_as_percent_of_their_mean_size": 60.0}, "rev-vdW-DF2 against r²SCAN+rVV10": {"on_each_member's_sign": {"agree": 2, "disagree": 0}, "on_each_pair's_order": {"agree": 1, "disagree": 0}, "mean_difference": 0.285, "mean_absolute_difference_as_percent_of_the_mean_size": 11.4, "mean_absolute_difference_in_changes_between_members_as_percent_of_their_mean_size": 20.0}, "ωB97M-V against r²SCAN+rVV10": {"on_each_member's_sign": {"agree": 2, "disagree": 0}, "on_each_pair's_order": {"agree": 0, "disagree": 0, "too_close_to_tell": 1}, "mean_difference": -0.075, "mean_absolute_difference_as_percent_of_the_mean_size": 3.0, "mean_absolute_difference_in_changes_between_members_as_percent_of_their_mean_size": 60.0}, "RPBE against r²SCAN+rVV10": {"on_each_member's_sign": {"agree": 2, "disagree": 0}, "on_each_pair's_order": {"agree": 1, "disagree": 0}, "mean_difference": 1.71, "mean_absolute_difference_as_percent_of_the_mean_size": 68.1, "mean_absolute_difference_in_changes_between_members_as_percent_of_their_mean_size": 20.0}}}]}